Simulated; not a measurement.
{"formula": "V12CrSi3", "space_group": "Pmmm", "property": "magnetocrystalline anisotropy and orbital moments", "method": {"name": "r²SCAN with spin–orbit coupling, in the projected form, by second variation, summed by tetrahedra", "program": "dft", "known_error": "On 20 ferromagnetic metals in our tests, given their measured structures and orders, it had the measured easy direction for 16 and the anisotropy constant within a factor of two for 10, but another order can reverse its sign. r²SCAN has no unique form for spins that can tilt. On 60 random magnets with small cells, in the DFT code but with smearing, older PAW data and coarser k-meshes, the spin–orbit part in its multicollinear form, which we trust less, differed from the projected form's by a median of 21%, and had the other sign for 6. In the projected form, second variation came within 10% of self-consistent runs for 56 of the 58 of those that had both."}, "notes": ["The anisotropy is for 0 K, and includes the dipolar energy. We haven't tested the orbital moments against measurements.", "An element's sites are numbered as they come in the structure.", "The remaining notes are on the crystal's structure and ground state.", "r²SCAN puts the magnetic metals Cr, Fe and Co too low in energy beside many of their compounds, so one that has been made can seem unstable, most of all where that element is among its competing phases.", "r²SCAN can give a metal moments that are too large, or that the real one lacks, and can choose the wrong order."], "values": {"anisotropy_constant_MJ_per_m3": 0.0069, "anisotropy_energy_meV_per_magnetic_atom": 0.0088, "easy_axis": "b", "hard_axis": "a", "direction_is_clear_of_the_k_point_error": true, "spin_magnetisation_T": 0.06, "orbital_moments_μB": {"spins along b": {"V1": -0.005, "V2": -0.003, "V3": -0.002, "V5": -0.003, "Cr": -0.012}, "spins along c": {"V1": -0.003, "V2": -0.002, "V3": -0.003, "V5": -0.005, "Cr": -0.011}}}, "structure": {"cell": {"a": 4.668, "b": 4.697, "c": 9.347}, "sites": [["V", "2i", 0.2534, 0, 0], ["V", "2j", 0.2523, 0, 0.5], ["V", "2r", 0, 0.5, 0.1216], ["V", "2r", 0, 0.5, 0.3724], ["V", "4v", 0.5, 0.2545, 0.2487], ["Cr", "1f", 0.5, 0.5, 0], ["Si", "1h", 0.5, 0.5, 0.5], ["Si", "2q", 0, 0, 0.2511]], "relaxed_in": "r²SCAN", "starting_structure": "a calculated one from the Alexandria database"}, "ground_state": {"method": "r²SCAN", "program": "dft", "energy_above_hull_meV_per_atom": 15, "magnetic_order": "ferrimagnetic"}, "notes_on_the_results": {"notes": ["Spin–orbit coupling is added to the collinear state by second variation. In r²SCAN the spin moments within atomic spheres are V1 0.19, V2 0.07, V3 0.20, V5 0.20, Cr −1.25 μB.", "The easiest direction is b. Spins along c cost 0.0088 meV per magnetic atom more, and along a, the hardest, 0.0113. The barrier between the first two is K = 0.0069 MJ/m³, to within about 0.0024 from the k-points and how they are summed.", "In meV per magnetic atom, the energy along c less that along b is made of +0.0109 from spin–orbit coupling in second variation with smearing, −0.0040 from removing the smearing and +0.0020 from the dipolar fields between the atoms (without a sample's shape). Half the change in each element's spin–orbit energy is V +0.0068, Cr +0.0038, Si +0.0002. That splits what two elements cause together equally between them, and would add up to the first part if second order were exact.", "Orbital moments are means over a site's atoms, projected on orthogonalised (Löwdin) atomic orbitals, in second variation, and positive where parallel to the atom's spin.", "The anisotropy field 2|K|/M would be 0.279 T and the hardness 1.50, but no field, magnetic hardness or energy product is given as a value where μ₀M is under 0.2 T.", "The dipolar part is summed over the spin density of the run without spin–orbit coupling. It leaves out each atom's field on itself, taking an atom to be all the points that lie nearest to it. With touching spheres as the atoms, it would be +0.0019 meV per magnetic atom, in place of +0.0020.", "In its projected form, r²SCAN sees the spin density only along the direction that is being tested, so a tilt of the spins away from that direction has no exchange field.", "The finest k-mesh has 1,728 points. The directions' energies are summed on it by tetrahedra, which have no smearing but converge more slowly with the k-mesh. The density, the spin and orbital moments and the elements' shares have a Gaussian smearing of 0.1 eV. The PAW data and the cutoff, of 528 eV, are the defaults of the DFT code."]}, "run_times": {"this_property": ["r²SCAN single point (16 atoms, 216 k-points, spin-polarised): 48 s on 8 vCPUs (Intel Xeon).", "NumPy and SciPy, dipolar sum over the spin density: 8 s on 8 vCPUs (Intel Xeon).", "r²SCAN single point with force-theorem magnetic anisotropy, continued from the converged state (16 atoms, 216 k-points, 1,728-point k-mesh for the non-self-consistent bands, spin-polarised): 5.2 min on 8 vCPUs (Intel Xeon).", "Together these used 49 vCPU-minutes."]}}